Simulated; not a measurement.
{"formula": "C5H13KN2O9P2", "space_group": "P-1", "property": "orbital make-up of the electronic states", "method": {"name": "r²SCAN+rVV10, with Löwdin's projections of the states", "program": "our DFT code", "known_error": "In our tests on 61 crystals, our DFT code and VASP agreed within 0.05 eV on a centre and 1 point on a share nine times in ten, but another choice of orbitals often changes a share by 10 to 60% of itself, and typically moves a centre by 0.1 eV, or by 0.3 for an early metal's d and 0.7 for a metal's p."}, "notes": ["Our DFT code projects the states on free atoms' orbitals, made orthogonal by Löwdin's method, and our own script averages over energy, so counts and shares are approximate.", "A shell's centre is the mean energy of the middle 80% of its filled states, over all its element's atoms, and its marks are the means around their 10% and 90% points. Its count includes its share of the bonds, so a formally empty shell has one too.", "Energies are from the valence-band top, and states are counted down to −12 eV, or −17 for K 3p. A shell may have gaps between its marks, so its centre is a mean and needn't be a level. Weight in a distant band can pull a mark far out, and the centre too.", "The shares of the highest filled and the lowest empty state are means over any states that are degenerate with them. Those within 0.3 eV can differ, since a flatter band nearby can outweigh that state.", "The rest of the states lies in shells that aren't named, such as most elements' outer s, or in no orbital, as between the atoms. Most metals' empty p shells aren't projected on, so their neighbours' counts and shares take in part of that weight.", "The remaining notes are on the crystal's structure and ground state.", "The gap in r²SCAN+rVV10 is typically 20 to 30% too narrow, by our tests."], "caution": "Some of these results are doubtful; see the notes after them.", "values": {"filled_shells": {"K 3p": {"electrons_per_atom": 6.0, "centre_eV": -10.87, "lower_mark_eV": -11.0, "upper_mark_eV": -10.7}, "C 2p": {"electrons_per_atom": 2.8, "centre_eV": -5.28, "lower_mark_eV": -9.7, "upper_mark_eV": -0.7}, "P 3p": {"electrons_per_atom": 1.4, "centre_eV": -5.46, "lower_mark_eV": -9.6, "upper_mark_eV": -2.3}, "O 2p": {"electrons_per_atom": 5.0, "centre_eV": -3.11, "lower_mark_eV": -7.5, "upper_mark_eV": -0.9}, "N 2p": {"electrons_per_atom": 3.4, "centre_eV": -6.22, "lower_mark_eV": -10.9, "upper_mark_eV": -2.1}, "H 1s": {"electrons_per_atom": 0.5, "centre_eV": -6.78, "lower_mark_eV": -9.8, "upper_mark_eV": -4.0}}, "shares_within_0.3_eV_of_the_valence_band_top_percent": {"O 2p": 67, "C 2p": 20, "P 3p": 3, "H 1s": 2, "N 2p": 1, "the rest": 7}, "shares_within_0.3_eV_of_the_conduction_band_bottom_percent": {"C 2p": 54, "N 2p": 34, "H 1s": 3, "O 2p": 1, "the rest": 8}, "shares_of_the_highest_filled_state_percent": {"O 2p": 68, "C 2p": 20, "P 3p": 3, "H 1s": 1, "N 2p": 1, "the rest": 7}, "shares_of_the_lowest_empty_state_percent": {"C 2p": 53, "N 2p": 34, "H 1s": 4, "O 2p": 1, "the rest": 9}}, "structure": {"cell": {"a": 6.864, "b": 6.852, "c": 13.231, "alpha": 94.15, "beta": 104.1, "gamma": 93.01}, "sites": [["K", "2i", 0.2029, 0.2911, 0.4488], ["C", "2i", 0.2543, 0.2291, 0.9809], ["C", "2i", 0.2734, 0.2893, 0.8877], ["C", "2i", 0.3584, 0.8273, 0.2419], ["C", "2i", 0.4219, 0.7379, 0.0129], ["C", "2i", 0.4282, 0.6443, 0.1907], ["P", "2i", 0.2135, 0.7464, 0.3348], ["P", "2i", 0.426, 0.9942, 0.6946], ["O", "2i", 0.0055, 0.7913, 0.8301], ["O", "2i", 0.0868, 0.5618, 0.2847], ["O", "2i", 0.1, 0.9168, 0.3621], ["O", "2i", 0.1726, 0.5621, 0.6003], ["O", "2i", 0.2253, 0.9116, 0.1593], ["O", "2i", 0.2617, 0.1252, 0.6362], ["O", "2i", 0.3578, 0.8959, 0.7802], ["O", "2i", 0.3776, 0.6907, 0.4325], ["O", "2i", 0.4911, 0.8534, 0.618], ["N", "2i", 0.4459, 0.2143, 0.041], ["N", "2i", 0.4771, 0.3092, 0.8933], ["H", "2i", 0.0378, 0.3369, 0.2088], ["H", "2i", 0.1234, 0.8381, 0.8066], ["H", "2i", 0.1181, 0.5168, 0.6566], ["H", "2i", 0.123, 0.1955, 0.0092], ["H", "2i", 0.1147, 0.1041, 0.6423], ["H", "2i", 0.1612, 0.3217, 0.8195], ["H", "2i", 0.1552, 0.0208, 0.1842], ["H", "2i", 0.2933, 0.6468, 0.6307], ["H", "2i", 0.2607, 0.739, 0.9852], ["H", "2i", 0.2961, 0.544, 0.1562], ["H", "2i", 0.4004, 0.7756, 0.5007], ["H", "2i", 0.465, 0.4287, 0.752], ["H", "2i", 0.4936, 0.1658, 0.1164]], "relaxed_in": "r²SCAN+rVV10", "starting_structure": "a measured one from the Crystallography Open Database"}, "ground_state": {"method": "r²SCAN+rVV10", "program": "our DFT code", "energy_above_hull_meV_per_atom": 177, "magnetic_order": "none"}, "notes_on_the_results": {"notes": ["What a shell has below the lowest energy that is counted, as in the 2s bands of N, O and F, is left out, so its count can be short. That limit may run through a band here, so the marks and centres of N 2p may depend on it.", "The highest energy at which K 3p holds most of the states is −10.77 eV, with no empty range between that and the next filled states."]}, "run_times": {"this_property": ["Our DFT code, r²SCAN+rVV10 single point with density of states (64 atoms, 48 k-points, 360-point k-mesh for the density of states): 2.9 min on 16 vCPUs (AMD EPYC)."]}}